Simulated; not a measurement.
{"formula": "Ba4GaGe3", "space_group": "Pmm2", "property": "orbital make-up of the electronic states", "method": {"name": "r²SCAN, with Löwdin's projections of the states", "program": "our DFT code", "known_error": "In our tests on 61 crystals, our DFT code and VASP agreed within 0.05 eV on a centre and 1 point on a share nine times in ten, but another choice of orbitals often changes a share by 10 to 60% of itself, and typically moves a centre by 0.1 eV, or by 0.3 for an early metal's d and 0.7 for a metal's p."}, "notes": ["Our DFT code projects the states on free atoms' orbitals, made orthogonal by Löwdin's method, and our own script averages over energy, so counts and shares are approximate.", "A shell's centre is the mean energy of the middle 80% of its filled states, over all its element's atoms, and its marks are the means around their 10% and 90% points. Its count includes its share of the bonds, so a formally empty shell has one too.", "Energies are from the Fermi level, and states are counted down to −17 eV. A shell may have gaps between its marks, so its centre is a mean and needn't be a level. Weight in a distant band can pull a mark far out, and the centre too.", "Densities of states are of both spins, and are converged to about 5%, except beside narrow peaks and in dips. Those at the Fermi level are averaged over about 0.1 eV, so beside a steep edge they take in its tail.", "The rest of the states lies in shells that aren't named, such as most elements' outer s, or in no orbital, as between the atoms. Most metals' empty p shells aren't projected on, so their neighbours' counts and shares take in part of that weight.", "The empty d shell of Ba is projected on for the shares, and not for the counts.", "The d shell of Ba is wide enough to take in part of the neighbours' states, so its weight at the Fermi level can be too high.", "These states are calculated without spin–orbit coupling, which would split Ba 5p."], "caution": "The crystal's structure or ground state is in some doubt; see the notes after the results.", "structure": {"cell": {"a": 4.342, "b": 5.049, "c": 12.304}, "sites": [["Ba", "1a", 0, 0, 0], ["Ba", "1b", 0, 0.5, 0.4893], ["Ba", "1c", 0.5, 0, 0.2679], ["Ba", "1d", 0.5, 0.5, 0.7711], ["Ga", "1a", 0, 0, 0.6917], ["Ge", "1b", 0, 0.5, 0.1958], ["Ge", "1c", 0.5, 0, 0.5674], ["Ge", "1d", 0.5, 0.5, 0.071]], "relaxed_in": "r²SCAN", "starting_structure": "a calculated one from the Alexandria database"}, "values": {"filled_shells": {"Ba 5p": {"electrons_per_atom": 6.0, "centre_eV": -14.08, "lower_mark_eV": -14.4, "upper_mark_eV": -13.8}, "Ga 4s": {"electrons_per_atom": 1.5, "centre_eV": -5.7, "lower_mark_eV": -8.6, "upper_mark_eV": -3.1}, "Ga 4p": {"electrons_per_atom": 2.7, "centre_eV": -1.75, "lower_mark_eV": -8.1, "upper_mark_eV": -0.4}, "Ge 4s": {"electrons_per_atom": 1.6, "centre_eV": -7.96, "lower_mark_eV": -9.8, "upper_mark_eV": -5.0}, "Ge 4p": {"electrons_per_atom": 3.6, "centre_eV": -1.87, "lower_mark_eV": -6.0, "upper_mark_eV": -0.7}}, "states_at_the_fermi_level_per_eV_per_atom": 0.32, "mean_states_per_eV_per_atom_in_ranges_from_the_fermi_level": {"−1.5 to 0 eV": 0.66, "−0.3 to 0 eV": 0.27, "0 to 0.3 eV": 0.4, "0 to 1.5 eV": 0.68}, "shares_at_the_fermi_level_percent": {"Ba 5d": 54, "Ga 4p": 25, "Ge 4p": 13, "Ge 4s": 1, "Ga 4s": 1, "the rest": 6}, "states_at_the_fermi_level_per_eV_per_atom_of_its_element": {"Ba 5d": 0.35, "Ga 4s": 0.016, "Ga 4p": 0.65, "Ge 4s": 0.009, "Ge 4p": 0.11}}, "ground_state": {"method": "r²SCAN", "program": "our DFT code", "energy_above_hull_meV_per_atom": 21, "magnetic_order": "ferromagnetic", "kind_of_order_is_decided_in_this_method": false}, "notes_on_the_results": {"notes": ["Within 1.5 eV of the Fermi level the density of states, per eV and atom and averaged over about 0.1 eV, is highest (1.01) at +0.90 eV. Within 1.5 eV of the Fermi level it is lowest (0.26) at −0.15 eV.", "The remaining notes are on the crystal's structure and ground state.", "The magnetic order is undecided, since no order with opposed spins was tried. DFT often gives a metal weak moments that the real one lacks, so this one's may not be real."]}, "run_times": {"this_property": ["Our DFT code, r²SCAN single point with density of states, 2 runs (8 atoms, 168 k-points, 1,170-point k-mesh for the density of states, spin-polarised): 1.8 to 1.9 min each on 16 vCPUs (AMD EPYC).", "Of these, the runs added for the analysis of the shells (methods run: r²SCAN) used 28 vCPU-minutes.", "Of these, the runs added for the analysis of the Fermi level (methods run: r²SCAN) used 30 vCPU-minutes.", "A calculation may also rest on runs that weren't added for it."]}}